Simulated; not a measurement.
{"material": "amorphous Ta₂O₅ on InGaP₂", "family": "amorphous insulators on silicon, germanium and other cubic channels", "design": {"channel": "InGaP2", "host": "Ta", "guest": null, "share": 0.5, "nitrogen": 0}, "what": "one periodic stack of amorphous Ta₂O₅ and InGaP₂(001), with two interfaces", "formula": "Ga24In24Ta36O102P40", "method": "A stack is periodic, with two abrupt interfaces on InGaP₂(001), and has no native oxide, interlayer, hydrogen or fixed charge. Both of the channel's faces end in Ga and In. The insulator has just enough extra anions to take the electrons of the faces' cut bonds. The channel is an unstrained, ordered cell of eight atoms, and not a random alloy. The insulator was melted and quenched between the faces by the learned potential PET-MAD, with every mass set to 25 u, under restraints that keep the channel whole, its back bonds free of anions, the anions apart and the film unpolarised. Then r²SCAN relaxed it for up to about eight steps at one k-point, with the channel's inner planes held, and lined up the two sides by the potentials at their atoms. The insulator's edges are medians over 6 cells of the glass alone, which PET-MAD quenched and r²SCAN relaxed. They are from PBE0 with 1/ε∞ of exact exchange, in one snapshot of PET-MAD's zero-point and 300 K vibrations. The channel's edges are HSE06's at r²SCAN's lattice, with the valence edge raised as spin–orbit coupling raises r²SCAN's. The code is our DFT code, but for the channel's lattice and spin–orbit shift and the glass's ε∞, which are VASP's.", "check_against_measurements": {"summary": "This method failed its check, against internal photoemission from one group on 12 channels and photoemission from seven groups on silicon. Between channels, a change in the insulator's conduction edge over the channel's valence edge was 0.68 eV off (root mean square), where 0.5 was allowed and predicting no change gives 0.70. A change of insulator was 0.69 eV off for electrons, against 0.64, and 0.87 for holes, against 0.92. Without silica, both were about twice as far off as predicting no change. Against internal photoemission, the conduction edges of insulators other than silica lay 0.5 eV too low on silicon, on average, and 0.5 eV too high on germanium. Barriers for holes were 0.7 eV too high on average, and Al₂O₃'s and HfO₂'s on silicon 0.9 to 2.3 eV too high. Nine of the alloy channels weren't compared, SiGe among them. The channel's gap, which the barrier for electrons subtracts, is unchecked, as are the density, the permittivity and the bonds.", "properties": {}}, "caveats": ["The potential feels no long-range field, and it sets where the ions near the interface end up, and so the interface's dipole. Melting eight pairs again in r²SCAN moved their mean barriers by up to 0.7 eV, and the standard errors leave that out.", "A stack has a gap if r²SCAN gives it over 0.3 eV at its one k-point. The others are averaged in, and the mean is unsound if they are the majority.", "By our own rule, a cell is partly crystallised if its cations' strongest Bragg peak is over half a perfect crystal's. Glassy ones have 0.15 to 0.4 of it, and some lie between.", "The hybrid's gaps of these glasses can miss those of real films by about 2 eV either way. Silica's is 9.9 eV against a measured 8.9 (Afanas'ev and Stesmans, 2000)."], "this_stack": {"electron_barrier_ev": 1.147, "hole_barrier_ev": 2.791, "r2scan_gap_at_one_k_point_ev": 2.017}, "mean_of_all_stacks": {"electron_barrier_ev": 1.179, "hole_barrier_ev": 2.759, "percent_with_a_gap": 100.0}, "partly_crystallised": false, "strongest_bragg_peak_of_the_cations": 0.199, "mean_atom_of_the_channel_faces": {"bonds_to_insulator_anions": 2.438, "bonds_to_insulator_cations": 0.062, "bonds_along_the_face": 0.0, "share_with_under_four_bonds": 0.0}, "largest_force_left_ev_angstrom": 0.046, "quench_ps": 13.8, "structure_from_learned_potential": {"lattice_angstrom": [[11.355, 0.0, 0.0], [0.0, 11.355, 0.0], [0.0, 0.0, 31.743]], "sites_fractional": [["Ga", 0.0157, 0.9974, 0.435], ["In", 0.2584, 0.2565, 0.4509], ["Ga", 0.9988, 0.5324, 0.4478], ["In", 0.2393, 0.7551, 0.4521], ["Ga", 0.4905, 0.0195, 0.451], ["In", 0.7331, 0.1985, 0.461], ["Ga", 0.5079, 0.4799, 0.4449], ["In", 0.7825, 0.7726, 0.449], ["P", 0.1077, 0.3794, 0.4103], ["P", 0.3852, 0.1379, 0.3994], ["P", 0.1256, 0.8658, 0.396], ["P", 0.3884, 0.6277, 0.4097], ["P", 0.6274, 0.356, 0.4035], ["P", 0.8815, 0.1266, 0.4038], ["P", 0.6161, 0.8821, 0.4072], ["P", 0.8872, 0.637, 0.3984], ["Ga", 0.9984, 0.2539, 0.36], ["In", 0.2573, 0.0063, 0.3569], ["Ga", 0.0025, 0.7526, 0.3539], ["In", 0.2502, 0.5016, 0.3617], ["Ga", 0.5043, 0.2545, 0.3569], ["In", 0.7488, 0.9998, 0.3581], ["Ga", 0.5026, 0.7524, 0.361], ["In", 0.7469, 0.4964, 0.3593], ["P", 0.1144, 0.125, 0.313], ["P", 0.3856, 0.375, 0.313], ["P", 0.1144, 0.625, 0.313], ["P", 0.3856, 0.875, 0.313], ["P", 0.6144, 0.125, 0.313], ["P", 0.8856, 0.375, 0.313], ["P", 0.6144, 0.625, 0.313], ["P", 0.8856, 0.875, 0.313], ["Ga", 0.0, 0.0, 0.2683], ["In", 0.25, 0.25, 0.2683], ["Ga", 0.0, 0.5, 0.2683], ["In", 0.25, 0.75, 0.2683], ["Ga", 0.5, 0.0, 0.2683], ["In", 0.75, 0.25, 0.2683], ["Ga", 0.5, 0.5, 0.2683], ["In", 0.75, 0.75, 0.2683], ["P", 0.1144, 0.375, 0.2236], ["P", 0.3856, 0.125, 0.2236], ["P", 0.1144, 0.875, 0.2236], ["P", 0.3856, 0.625, 0.2236], ["P", 0.6144, 0.375, 0.2236], ["P", 0.8856, 0.125, 0.2236], ["P", 0.6144, 0.875, 0.2236], ["P", 0.8856, 0.625, 0.2236], ["Ga", 0.0, 0.25, 0.1789], ["In", 0.25, 0.0, 0.1789], ["Ga", 0.0, 0.75, 0.1789], ["In", 0.25, 0.5, 0.1789], ["Ga", 0.5, 0.25, 0.1789], ["In", 0.75, 0.0, 0.1789], ["Ga", 0.5, 0.75, 0.1789], ["In", 0.75, 0.5, 0.1789], ["P", 0.1144, 0.125, 0.1341], ["P", 0.3856, 0.375, 0.1341], ["P", 0.1144, 0.625, 0.1341], ["P", 0.3856, 0.875, 0.1341], ["P", 0.6144, 0.125, 0.1341], ["P", 0.8856, 0.375, 0.1341], ["P", 0.6144, 0.625, 0.1341], ["P", 0.8856, 0.875, 0.1341], ["Ga", 0.0002, 0.9973, 0.0919], ["In", 0.2583, 0.2454, 0.0878], ["Ga", 0.0032, 0.4972, 0.0926], ["In", 0.2553, 0.7482, 0.0901], ["Ga", 0.4983, 0.0007, 0.0873], ["In", 0.742, 0.2536, 0.0898], ["Ga", 0.4968, 0.5022, 0.0884], ["In", 0.7489, 0.7486, 0.0881], ["P", 0.1139, 0.3772, 0.047], ["P", 0.3991, 0.1299, 0.0407], ["P", 0.1135, 0.8737, 0.0482], ["P", 0.3958, 0.6357, 0.0441], ["P", 0.6146, 0.3792, 0.0422], ["P", 0.8773, 0.1161, 0.0504], ["P", 0.6159, 0.8724, 0.0409], ["P", 0.8941, 0.6192, 0.0478], ["Ga", 0.9863, 0.2485, 0.0111], ["In", 0.2333, 0.0161, 0.0085], ["Ga", 0.0133, 0.7381, 0.0045], ["In", 0.2336, 0.5303, 0.0095], ["Ga", 0.5406, 0.2545, 0.986], ["In", 0.7603, 0.9945, 0.9994], ["Ga", 0.4977, 0.7803, 0.9876], ["In", 0.7812, 0.4793, 0.0035], ["O", 0.1349, 0.3025, 0.7787], ["O", 0.2327, 0.691, 0.8763], ["Ta", 0.3823, 0.954, 0.9252], ["O", 0.4862, 0.5254, 0.7147], ["O", 0.5337, 0.1309, 0.8267], ["Ta", 0.8636, 0.5618, 0.6131], ["O", 0.6004, 0.3645, 0.5268], ["O", 0.6518, 0.374, 0.9448], ["O", 0.9262, 0.8926, 0.4703], ["O", 0.5581, 0.1536, 0.4796], ["Ta", 0.7422, 0.4737, 0.5095], ["Ta", 0.3374, 0.7544, 0.8356], ["Ta", 0.1197, 0.5813, 0.5387], ["O", 0.777, 0.5665, 0.9447], ["O", 0.4947, 0.7356, 0.8597], ["Ta", 0.3234, 0.3635, 0.9089], ["O", 0.3271, 0.8921, 0.8765], ["O", 0.9407, 0.4255, 0.6301], ["O", 0.3476, 0.2697, 0.8592], ["Ta", 0.7843, 0.3048, 0.7316], ["O", 0.7213, 0.1265, 0.7137], ["Ta", 0.6565, 0.7689, 0.8555], ["O", 0.0827, 0.1373, 0.986], ["Ta", 0.1191, 0.1588, 0.8058], ["Ta", 0.6256, 0.1079, 0.778], ["Ta", 0.9031, 0.8019, 0.6955], ["O", 0.9249, 0.9087, 0.8508], ["O", 0.5184, 0.3806, 0.8129], ["O", 0.8549, 0.9386, 0.586], ["O", 0.1205, 0.0745, 0.4706], ["O", 0.9908, 0.6164, 0.5746], ["O", 0.2556, 0.6777, 0.6481], ["O", 0.101, 0.4319, 0.6973], ["Ta", 0.4726, 0.5012, 0.7737], ["O", 0.1221, 0.4294, 0.5359], ["O", 0.0465, 0.9731, 0.9192], ["O", 0.7392, 0.8567, 0.6864], ["O", 0.3336, 0.3576, 0.6819], ["Ta", 0.4693, 0.2683, 0.5213], ["O", 0.7162, 0.5332, 0.6454], ["O", 0.7287, 0.2396, 0.7831], ["O", 0.2694, 0.5052, 0.947], ["O", 0.5418, 0.9093, 0.4961], ["Ta", 0.6349, 0.0414, 0.9106], ["O", 0.2645, 0.6273, 0.5656], ["O", 0.1059, 0.9954, 0.7845], ["O", 0.6333, 0.5529, 0.778], ["O", 0.1418, 0.9223, 0.6242], ["Ta", 0.9155, 0.9748, 0.7979], ["O", 0.672, 0.5912, 0.8735], ["O", 0.7879, 0.9751, 0.9334], ["O", 0.9135, 0.2697, 0.6975], ["O", 0.5471, 0.9002, 0.9412], ["O", 0.8194, 0.4099, 0.8831], ["Ta", 0.38, 0.6923, 0.6029], ["Ta", 0.8668, 0.5873, 0.8923], ["O", 0.6611, 0.371, 0.7028], ["Ta", 0.1497, 0.5828, 0.9117], ["O", 0.2885, 0.1139, 0.7887], ["Ta", 0.4451, 0.0255, 0.5978], ["O", 0.7642, 0.8107, 0.519], ["O", 0.6467, 0.9337, 0.8647], ["O", 0.3845, 0.619, 0.7995], ["Ta", 0.9947, 0.0016, 0.6122], ["O", 0.1466, 0.2111, 0.6963], ["O", 0.2096, 0.4639, 0.8765], ["O", 0.3765, 0.8501, 0.6247], ["O", 0.002, 0.5014, 0.9115], ["O", 0.7559, 0.0054, 0.7951], ["O", 0.4743, 0.0875, 0.9083], ["O", 0.4939, 0.7138, 0.5567], ["O", 0.9223, 0.8803, 0.7498], ["O", 0.4044, 0.8917, 0.7999], ["O", 0.2539, 0.0493, 0.9431], ["O", 0.7889, 0.7575, 0.8944], ["O", 0.7655, 0.5371, 0.5646], ["O", 0.4153, 0.3016, 0.9546], ["O", 0.8517, 0.6706, 0.733], ["O", 0.6284, 0.5572, 0.4766], ["Ta", 0.8874, 0.9547, 0.5259], ["O", 0.7109, 0.18, 0.8896], ["O", 0.4787, 0.5949, 0.6328], ["Ta", 0.2704, 0.9378, 0.7718], ["O", 0.3744, 0.3376, 0.5665], ["O", 0.1352, 0.1458, 0.863], ["O", 0.6441, 0.1315, 0.9696], ["O", 0.5692, 0.9694, 0.7428], ["O", 0.3452, 0.1379, 0.6287], ["O", 0.3186, 0.1663, 0.5043], ["O", 0.1871, 0.2795, 0.9296], ["Ta", 0.4209, 0.2459, 0.805], ["O", 0.2103, 0.7983, 0.7963], ["Ta", 0.2361, 0.9978, 0.5067], ["O", 0.5441, 0.6432, 0.9582], ["Ta", 0.0379, 0.3036, 0.656], ["O", 0.3227, 0.9862, 0.5599], ["O", 0.5882, 0.9268, 0.583], ["O", 0.9527, 0.141, 0.8013], ["O", 0.4084, 0.373, 0.4751], ["O", 0.9133, 0.8301, 0.9737], ["O", 0.8817, 0.5931, 0.8312], ["Ta", 0.5704, 0.4746, 0.6645], ["O", 0.3528, 0.8549, 0.9751], ["O", 0.7205, 0.7482, 0.8038], ["O", 0.3443, 0.3784, 0.7665], ["O", 0.5368, 0.0248, 0.6526], ["O", 0.841, 0.4403, 0.7597], ["O", 0.186, 0.8393, 0.5073], ["O", 0.9375, 0.949, 0.6641], ["Ta", 0.2159, 0.8283, 0.6653], ["Ta", 0.6031, 0.8287, 0.5384], ["Ta", 0.8011, 0.2912, 0.9199], ["Ta", 0.7942, 0.5934, 0.7798], ["O", 0.9987, 0.712, 0.9033], ["O", 0.1158, 0.6182, 0.4784], ["O", 0.9968, 0.1624, 0.6232], ["O", 0.8089, 0.3333, 0.4934], ["O", 0.1193, 0.6466, 0.9744], ["O", 0.8802, 0.5519, 0.4878], ["O", 0.0793, 0.7858, 0.6929], ["O", 0.2879, 0.905, 0.7138], ["O", 0.5107, 0.3537, 0.633], ["O", 0.8692, 0.3278, 0.9786], ["Ta", 0.5974, 0.527, 0.9217], ["O", 0.0383, 0.0027, 0.5487], ["O", 0.4619, 0.4714, 0.8974], ["O", 0.8926, 0.694, 0.6476], ["O", 0.4994, 0.1973, 0.7527], ["O", 0.9438, 0.2004, 0.9165], ["O", 0.8042, 0.0799, 0.5103], ["O", 0.342, 0.95, 0.4647], ["Ta", 0.6471, 0.9914, 0.693], ["Ta", 0.0991, 0.1402, 0.9239], ["Ta", 0.9238, 0.8667, 0.914], ["O", 0.5057, 0.1436, 0.5651], ["Ta", 0.2124, 0.3409, 0.723], ["Ta", 0.3412, 0.2998, 0.6236], ["O", 0.1762, 0.33, 0.6214]]}, "structure_after_r2scan": {"lattice_angstrom": [[11.355, 0.0, 0.0], [0.0, 11.355, 0.0], [0.0, 0.0, 31.743]], "sites_fractional": [["Ga", 0.0146, 0.9987, 0.433], ["In", 0.2484, 0.2502, 0.4503], ["Ga", 0.995, 0.5312, 0.4458], ["In", 0.2387, 0.7559, 0.4511], ["Ga", 0.4843, 0.016, 0.4502], ["In", 0.7284, 0.2013, 0.4586], ["Ga", 0.5048, 0.478, 0.4445], ["In", 0.7806, 0.7718, 0.4482], ["P", 0.1043, 0.3779, 0.4094], ["P", 0.382, 0.1374, 0.3992], ["P", 0.1239, 0.8641, 0.395], ["P", 0.3877, 0.6276, 0.4095], ["P", 0.6236, 0.3544, 0.4027], ["P", 0.8796, 0.1281, 0.4028], ["P", 0.6144, 0.8801, 0.4069], ["P", 0.8836, 0.6373, 0.3972], ["Ga", 0.9978, 0.2529, 0.3592], ["In", 0.2562, 0.0048, 0.3566], ["Ga", 0.001, 0.7515, 0.3533], ["In", 0.2493, 0.5004, 0.362], ["Ga", 0.5014, 0.2518, 0.3563], ["In", 0.7477, 0.9982, 0.3581], ["Ga", 0.502, 0.7511, 0.3605], ["In", 0.745, 0.4943, 0.3589], ["P", 0.1144, 0.125, 0.313], ["P", 0.3856, 0.375, 0.313], ["P", 0.1144, 0.625, 0.313], ["P", 0.3856, 0.875, 0.313], ["P", 0.6144, 0.125, 0.313], ["P", 0.8856, 0.375, 0.313], ["P", 0.6144, 0.625, 0.313], ["P", 0.8856, 0.875, 0.313], ["Ga", 0.0, 0.0, 0.2683], ["In", 0.25, 0.25, 0.2683], ["Ga", 0.0, 0.5, 0.2683], ["In", 0.25, 0.75, 0.2683], ["Ga", 0.5, 0.0, 0.2683], ["In", 0.75, 0.25, 0.2683], ["Ga", 0.5, 0.5, 0.2683], ["In", 0.75, 0.75, 0.2683], ["P", 0.1144, 0.375, 0.2236], ["P", 0.3856, 0.125, 0.2236], ["P", 0.1144, 0.875, 0.2236], ["P", 0.3856, 0.625, 0.2236], ["P", 0.6144, 0.375, 0.2236], ["P", 0.8856, 0.125, 0.2236], ["P", 0.6144, 0.875, 0.2236], ["P", 0.8856, 0.625, 0.2236], ["Ga", 0.0, 0.25, 0.1789], ["In", 0.25, 0.0, 0.1789], ["Ga", 0.0, 0.75, 0.1789], ["In", 0.25, 0.5, 0.1789], ["Ga", 0.5, 0.25, 0.1789], ["In", 0.75, 0.0, 0.1789], ["Ga", 0.5, 0.75, 0.1789], ["In", 0.75, 0.5, 0.1789], ["P", 0.1144, 0.125, 0.1341], ["P", 0.3856, 0.375, 0.1341], ["P", 0.1144, 0.625, 0.1341], ["P", 0.3856, 0.875, 0.1341], ["P", 0.6144, 0.125, 0.1341], ["P", 0.8856, 0.375, 0.1341], ["P", 0.6144, 0.625, 0.1341], ["P", 0.8856, 0.875, 0.1341], ["Ga", 0.0, 0.9976, 0.0915], ["In", 0.2554, 0.2478, 0.0881], ["Ga", 0.0018, 0.4983, 0.0917], ["In", 0.2563, 0.7471, 0.0898], ["Ga", 0.5014, 0.9985, 0.0877], ["In", 0.7423, 0.2545, 0.0897], ["Ga", 0.4982, 0.5013, 0.088], ["In", 0.7503, 0.7472, 0.0879], ["P", 0.1144, 0.3791, 0.0457], ["P", 0.3945, 0.1259, 0.0411], ["P", 0.1127, 0.8718, 0.0474], ["P", 0.3987, 0.6367, 0.0431], ["P", 0.6124, 0.3762, 0.0411], ["P", 0.8788, 0.1183, 0.0494], ["P", 0.6177, 0.8723, 0.0404], ["P", 0.892, 0.6176, 0.0454], ["Ga", 0.9875, 0.2503, 0.0094], ["In", 0.234, 0.0087, 0.0057], ["Ga", 0.0151, 0.7354, 0.0029], ["In", 0.2362, 0.5314, 0.008], ["Ga", 0.5236, 0.2363, 0.9917], ["In", 0.7601, 0.9974, 0.9988], ["Ga", 0.4989, 0.7817, 0.9869], ["In", 0.7759, 0.4782, 1.0], ["O", 0.1373, 0.3124, 0.7764], ["O", 0.2398, 0.6919, 0.8726], ["Ta", 0.3851, 0.9559, 0.923], ["O", 0.4882, 0.5334, 0.7116], ["O", 0.5362, 0.1378, 0.8249], ["Ta", 0.8613, 0.5636, 0.6114], ["O", 0.5995, 0.3612, 0.5233], ["O", 0.6651, 0.3882, 0.9422], ["O", 0.9257, 0.8921, 0.468], ["O", 0.5545, 0.1508, 0.4782], ["Ta", 0.7414, 0.4727, 0.5079], ["Ta", 0.3402, 0.7618, 0.8322], ["Ta", 0.1122, 0.5781, 0.5352], ["O", 0.7872, 0.5765, 0.9419], ["O", 0.5004, 0.743, 0.8542], ["Ta", 0.3322, 0.3682, 0.9081], ["O", 0.3297, 0.8945, 0.8742], ["O", 0.9391, 0.428, 0.629], ["O", 0.354, 0.2778, 0.8568], ["Ta", 0.7851, 0.3073, 0.7294], ["O", 0.7231, 0.1309, 0.7101], ["Ta", 0.6627, 0.777, 0.8523], ["O", 0.083, 0.14, 0.9834], ["Ta", 0.1219, 0.1678, 0.8034], ["Ta", 0.627, 0.1101, 0.7765], ["Ta", 0.9044, 0.8066, 0.6933], ["O", 0.9301, 0.9167, 0.8483], ["O", 0.5238, 0.3867, 0.8086], ["O", 0.8564, 0.9435, 0.5833], ["O", 0.1215, 0.0796, 0.4671], ["O", 0.9861, 0.615, 0.5725], ["O", 0.2499, 0.6789, 0.6445], ["O", 0.1051, 0.4373, 0.6944], ["Ta", 0.476, 0.5102, 0.7704], ["O", 0.1133, 0.4264, 0.5315], ["O", 0.0514, 0.9786, 0.9161], ["O", 0.7407, 0.8611, 0.6847], ["O", 0.3369, 0.3642, 0.6789], ["Ta", 0.4675, 0.2654, 0.5189], ["O", 0.709, 0.5345, 0.6426], ["O", 0.7305, 0.2418, 0.7806], ["O", 0.2775, 0.508, 0.9454], ["O", 0.5374, 0.9057, 0.4948], ["Ta", 0.6371, 0.0457, 0.9107], ["O", 0.2588, 0.6225, 0.5614], ["O", 0.11, 0.0033, 0.7821], ["O", 0.6353, 0.5643, 0.7755], ["O", 0.1421, 0.927, 0.6217], ["Ta", 0.9204, 0.981, 0.7955], ["O", 0.6778, 0.6009, 0.8708], ["O", 0.7914, 0.9783, 0.9325], ["O", 0.9172, 0.2734, 0.6962], ["O", 0.5488, 0.9016, 0.9391], ["O", 0.8248, 0.4172, 0.8793], ["Ta", 0.3728, 0.6856, 0.5993], ["Ta", 0.8736, 0.5938, 0.8898], ["O", 0.6598, 0.3713, 0.7009], ["Ta", 0.1563, 0.5863, 0.9097], ["O", 0.2902, 0.1246, 0.7846], ["Ta", 0.4428, 0.023, 0.5964], ["O", 0.763, 0.8128, 0.5174], ["O", 0.6527, 0.9411, 0.8633], ["O", 0.3854, 0.6278, 0.7949], ["Ta", 0.9956, 0.0068, 0.6096], ["O", 0.1506, 0.2163, 0.6945], ["O", 0.217, 0.4667, 0.8751], ["O", 0.375, 0.8467, 0.6209], ["O", 0.009, 0.5059, 0.9083], ["O", 0.7604, 0.0096, 0.7916], ["O", 0.4763, 0.0888, 0.9054], ["O", 0.4887, 0.7116, 0.5543], ["O", 0.9269, 0.8889, 0.7462], ["O", 0.4059, 0.903, 0.7974], ["O", 0.2577, 0.0518, 0.9411], ["O", 0.7971, 0.7646, 0.8906], ["O", 0.763, 0.5366, 0.5631], ["O", 0.4258, 0.3019, 0.9523], ["O", 0.8594, 0.6749, 0.731], ["O", 0.6282, 0.5563, 0.4749], ["Ta", 0.8862, 0.9565, 0.5232], ["O", 0.7142, 0.1851, 0.8902], ["O", 0.4669, 0.5807, 0.6278], ["Ta", 0.2726, 0.9459, 0.7684], ["O", 0.3739, 0.3361, 0.5646], ["O", 0.1382, 0.1532, 0.8603], ["O", 0.637, 0.1273, 0.9699], ["O", 0.5709, 0.9733, 0.741], ["O", 0.3427, 0.1368, 0.6272], ["O", 0.3158, 0.1636, 0.5033], ["O", 0.1961, 0.2816, 0.9277], ["Ta", 0.4248, 0.2537, 0.8027], ["O", 0.2136, 0.8058, 0.793], ["Ta", 0.2284, 0.997, 0.5065], ["O", 0.5503, 0.6483, 0.9562], ["Ta", 0.0403, 0.3079, 0.6541], ["O", 0.3194, 0.9867, 0.5581], ["O", 0.5855, 0.925, 0.5807], ["O", 0.9557, 0.1476, 0.797], ["O", 0.405, 0.3693, 0.4733], ["O", 0.921, 0.8304, 0.9708], ["O", 0.8871, 0.5979, 0.828], ["Ta", 0.567, 0.471, 0.6617], ["O", 0.3548, 0.8582, 0.9737], ["O", 0.7287, 0.7577, 0.8007], ["O", 0.3493, 0.3843, 0.7631], ["O", 0.535, 0.0239, 0.6507], ["O", 0.8388, 0.445, 0.7568], ["O", 0.1787, 0.8385, 0.5059], ["O", 0.9382, 0.9526, 0.6609], ["Ta", 0.2174, 0.8314, 0.662], ["Ta", 0.6001, 0.8253, 0.5367], ["Ta", 0.8073, 0.3002, 0.9173], ["Ta", 0.7979, 0.5993, 0.7776], ["O", 0.0059, 0.7175, 0.9001], ["O", 0.1136, 0.6173, 0.4753], ["O", 0.9977, 0.1679, 0.6211], ["O", 0.8095, 0.3342, 0.4906], ["O", 0.1235, 0.6469, 0.9721], ["O", 0.8806, 0.5525, 0.4874], ["O", 0.0783, 0.7897, 0.6888], ["O", 0.2899, 0.9073, 0.7105], ["O", 0.5154, 0.3443, 0.6305], ["O", 0.872, 0.3296, 0.9762], ["Ta", 0.6036, 0.5346, 0.919], ["O", 0.0401, 0.0052, 0.5453], ["O", 0.4691, 0.4762, 0.8947], ["O", 0.8867, 0.6971, 0.6452], ["O", 0.5032, 0.2, 0.7504], ["O", 0.9511, 0.2102, 0.9133], ["O", 0.8033, 0.0808, 0.507], ["O", 0.3351, 0.9461, 0.4643], ["Ta", 0.6477, 0.9954, 0.691], ["Ta", 0.1033, 0.1455, 0.9221], ["Ta", 0.9291, 0.8709, 0.9124], ["O", 0.5035, 0.1401, 0.5633], ["Ta", 0.2157, 0.347, 0.7209], ["Ta", 0.344, 0.2987, 0.6216], ["O", 0.1776, 0.3326, 0.6195]]}, "definitions": "The barrier for holes is the channel's valence edge less the insulator's, and that for electrons is the insulator's conduction edge less the channel's. By our own rule, the glass's valence edge passes over one filled level for every 20 anions, which in oxides usually puts it 0.2 to 0.7 eV under the highest, and with nitrogen can put it further. Its conduction edge passes over up to as many empty levels that are spread over fewer than ten atoms.", "run_times": ["r²SCAN and HSE06 on the channel's crystal in our DFT code (8 atoms): 85 s on 16 vCPUs (Intel Xeon).", "melt, quench and vibrations of the glass with PET-MAD, 6 runs (98 atoms): 900 to 1,981 s each on 4 vCPUs (AMD EPYC, Intel Xeon).", "r²SCAN relaxation of the glass in our DFT code, 6 runs (98 atoms): 135 to 507 s each on 16 vCPUs (AMD EPYC, Intel Xeon).", "levels of the glass in our DFT code, once with HSE06 and twice with dielectric-dependent PBE0, 6 runs (98 atoms): 205 to 414 s each on 16 vCPUs (AMD EPYC).", "melt and quench of the insulator on the channel with PET-MAD, 10 runs (226 atoms): 549 to 1,226 s each on 16 vCPUs (AMD EPYC, Intel Xeon).", "r²SCAN relaxation of the stack in our DFT code, 10 runs (226 atoms): 208 to 638 s each on 16 vCPUs (AMD EPYC, Intel Xeon)."]}